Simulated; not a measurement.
{"property": "how strain changes a hop's barrier", "host": "zinc-blende GaAs", "formula": "GaAs", "defect": "an interstitial F", "symbol": "F_i", "method": "Plane-wave PAW DFT, in a supercell of 256 sites with one k-point away from Γ, Gaussian smearing of 0.01 eV and no symmetry, at 0 K and without vibrations, dispersion or spin–orbit coupling. The starts are the lowest form and the highest saddle of the lowest path for long-range travel that a search with elastic bands had found in r²SCAN, without strain and with an older build. r²SCAN relaxed the atoms to 0.005 eV/Å without strain, and to 0.01 at each strain of the series. The saddle, to twice those forces, came from a minimum-mode search that tested its curvature and order once but not its ends, and was mostly followed by relaxations across that mode and our own Newton steps along it. HSE06 and PBEsol each moved the atoms again, without strain. Each method has its own lattice and elastic constants, and its cutoff's middle is 570 eV in r²SCAN, 510 eV in HSE06 and 510 eV in PBEsol. Each relaxed cell was searched for lower electronic states. A strained one starts from the unstrained structure and magnetic order, so another form may come lower under strain. Dipoles come from the stress less the perfect supercell's, averaged over the defect's own symmetry. Charged formation energies have Kumagai and Oba's correction, with r²SCAN's static permittivity and its slope in the strain. Their dipoles take the band edge's own slope, in place of the program's estimated offset. A barrier is a plain difference of energies.", "known_error": "This kind missed its check against measurements. The main methods missed five measured migration volumes, all small, by 93% of their mean size on average. Only one was in a host with a gap, germanium, where r²SCAN has the right sign but over twice the size. No saddle's anisotropy was checked. A migration volume can depend on the supercell's size, mostly in oxides and Ge. In r²SCAN a larger supercell changed 13 of 77 migration volumes by over 10% and 0.5 Å³, with a median of 19% among those. Ten of them were among the 32 in oxides, and two among the five in Ge.", "definitions": "Strain and stress are positive in tension. The conventional cell's a lies along x and its b in the plane of x and y, and tensors are listed as xx, yy, zz, yz, xz and xy. The elastic dipole is minus the formation energy's slope in the strain, with the atoms' chemical potentials fixed. The relaxation volume is that energy's slope in the pressure, where 1 Å³ is 6.24 meV/GPa. It's the crystal's change of volume at a fixed number of sites. An atom's listed neighbours are only its nearest, and may leave out bonds that are over about a tenth longer. A charged defect's values depend on where its electrons go, and have the Fermi level tied to the valence band's top unless they name the conduction band. Where a strain splits either edge, dipoles and slopes take its mean. The barrier is the saddle's energy over the lowest form's, which needn't lie beside it, and leaves out the defect's formation. The migration dipole is the saddle's less the mean over the lowest form's orientations, and a positive migration volume means that pressure raises the barrier. Under biaxial strain the crystal is a film on the named plane with a free face, and under uniaxial stress a bar along the named direction with free sides, both by linear elasticity. Slopes are for the printed orientation under each equivalent plane or direction. The series takes at each sign the one that lowers the energy most, as if the defect could turn, and does so for the form and the saddle separately, so it gives the easiest copy of this hop, which needn't be enough for long-range travel. The barrier's slopes hold only while a strain splits the lowest form's orientations by less than kT.", "notes": ["This charge needn't be the stable one at a given Fermi level.", "At a biaxial strain of +1% in r²SCAN, the saddle may have changed its form, as an atom moved 0.21 Å and its energy is 15 meV lower than the stresses account for."], "host_crystal": {"space_group": "F-43m", "a_b_c_Å": {"r²SCAN": [5.668, 5.668, 5.668], "HSE06": [5.683, 5.683, 5.683], "PBEsol": [5.659, 5.659, 5.659]}, "volume_per_atom_Å3": {"r²SCAN": 22.76, "HSE06": 22.95, "PBEsol": 22.65}, "bulk_modulus_GPa": {"r²SCAN": 72, "HSE06": 72, "PBEsol": 69}, "elastic_constants_in_r²SCAN_GPa": {"C11": 117, "C12": 50, "C44": 60}, "band_gap_eV": {"r²SCAN": 0.96, "HSE06": 1.29, "PBEsol": 0.43}, "gap_under_pressure_meV_per_GPa": {"r²SCAN": 110.7, "HSE06": 118.0, "PBEsol": 106.9}}, "lowest_form": {"charge": -1, "net_spin_μB": 0, "structure_in_r²SCAN": {"point_group_within_0.04_Å": "-43m", "in_words": "One F lies between the sites, with 4 Ga at 2.32 Å.", "nearest_atoms_Å": ["F 0.00 0.00 0.00", "Ga 1.34 -1.34 1.34", "Ga -1.34 1.34 1.34", "Ga -1.34 -1.34 -1.34", "Ga 1.34 1.34 -1.34"]}, "Bader_charges_and_volumes_in_r²SCAN": "F -0.85 e and 11.2 Å³; the perfect host's As -0.77 e and 28.9 Å³; the perfect host's Ga +0.77 e and 16.7 Å³", "elastic_dipole_eV": {"r²SCAN": [2.4, 2.4, 2.4, 0.0, 0.0, 0.0], "HSE06": [2.4, 2.4, 2.4, 0.0, 0.0, 0.0], "PBEsol": [2.1, 2.1, 2.1, 0.0, 0.0, 0.0]}, "relaxation_volume_Å3": {"r²SCAN": 5.3, "HSE06": 5.3, "PBEsol": 4.9}, "relaxation_volume_with_the_Fermi_level_at_the_conduction_band_Å3": {"r²SCAN": -12.5, "HSE06": -13.6, "PBEsol": -12.2}}, "saddle": {"charge": -1, "net_spin_μB": 0, "structure_in_r²SCAN": {"point_group_within_0.04_Å": "3m", "in_words": "One F lies between the sites, with 3 Ga at 2.38 Å and 3 As at 2.52 Å.", "nearest_atoms_Å": ["F 0.00 0.00 0.00", "Ga -2.32 -0.39 -0.39", "Ga 0.39 2.32 -0.39", "Ga 0.39 -0.39 2.32", "As -1.13 1.13 -1.95", "As -1.13 -1.95 1.13", "As 1.95 1.13 1.13"]}, "Bader_charges_and_volumes_in_r²SCAN": "F -0.84 e and 11.8 Å³", "elastic_dipole_eV": {"r²SCAN": [2.8, 2.8, 2.8, -2.6, 2.6, 2.6], "HSE06": [2.8, 2.8, 2.8, -2.6, 2.6, 2.6], "PBEsol": [2.5, 2.5, 2.5, -2.5, 2.5, 2.5]}, "relaxation_volume_Å3": {"r²SCAN": 6.2, "HSE06": 6.3, "PBEsol": 5.9}, "relaxation_volume_with_the_Fermi_level_at_the_conduction_band_Å3": {"r²SCAN": -11.5, "HSE06": -12.6, "PBEsol": -11.3}}, "hop": {"largest_moves_between_its_ends": "F by (1.4, -1.4, -1.4) Å", "barrier_eV": {"r²SCAN": 1.05, "HSE06": 1.02, "PBEsol": 0.9}, "migration_dipole_eV": {"r²SCAN": [0.4, 0.4, 0.4, -2.6, 2.6, 2.6], "HSE06": [0.5, 0.5, 0.5, -2.6, 2.6, 2.6], "PBEsol": [0.4, 0.4, 0.4, -2.5, 2.5, 2.5]}, "migration_volume_Å3": {"r²SCAN": 0.9, "HSE06": 1.0, "PBEsol": 1.0}, "slopes_of_the_barrier": {"meV_per_%_of_biaxial_strain": {"(0 0 1), (0 1 0), (1 0 0)": {"r²SCAN": -5, "HSE06": -5, "PBEsol": -5}}, "meV_per_%_of_strain_under_uniaxial_stress": {"[1 1 0], [0 1 -1], [1 0 1]": {"r²SCAN": -29, "HSE06": -29, "PBEsol": -28}, "[1 -1 0], [1 0 -1], [0 1 1]": {"r²SCAN": 24, "HSE06": 23, "PBEsol": 23}}}, "classical_rates_with_an_assumed_prefactor_of_1e13_per_s": {"at_400_°C": {"log10_of_hops_per_s": {"r²SCAN": 5.1, "HSE06": 5.3, "PBEsol": 6.3}, "factor_at_1_GPa_of_pressure": {"r²SCAN": 0.9, "HSE06": 0.9, "PBEsol": 0.9}, "range_of_the_methods_in_decades": 1.2}}}, "agreement_of_the_methods": "Each of the defect's volumes and slopes has 3 methods. Of the 7 that aren't close to zero, they agree on every sign, and their range is a median 7% of the largest size.", "series_in_r²SCAN": {"hydrostatic_pressure": {"volume_change_%": [-1.5, 0.0, 1.5], "pressure_GPa": [1.13, 0.0, -1.05], "lowest_form": {"mean_distance_from_F_to_its_4_nearest_Ga_Å": [2.311, 2.32, 2.328]}, "saddle": {"mean_distance_from_F_to_its_3_nearest_Ga_Å": [2.37, 2.382, 2.394]}, "barrier_eV": [1.057, 1.051, 1.044]}, "biaxial_strain_on_(0 0 1)_unless_another_is_named": {"strain_%": [-2.0, -1.0, 0.0, 1.0, 2.0], "stress_GPa": [-2.68, -1.29, 0.0, 1.2, 2.31], "volume_change_per_unit_strain": 1.15, "lowest_form": {"mean_distance_from_F_to_its_4_nearest_Ga_Å": [2.307, 2.314, 2.32, 2.326, 2.332]}, "saddle": {"mean_distance_from_F_to_its_3_nearest_Ga_Å": [2.363, 2.372, 2.382, 2.384, 2.382]}, "barrier_eV": [1.003, 1.037, 1.051, 1.005, 0.943]}, "uniaxial_stress_along_[1 1 0]_unless_another_is_named": {"strain_%": [-1.0, 0.0, 1.0], "stress_GPa": [-1.26, 0.0, 1.19], "volume_change_per_unit_strain": 0.56, "lowest_form": {"mean_distance_from_F_to_its_4_nearest_Ga_Å": [2.317, 2.32, 2.323]}, "saddle": {"direction": ["[1 -1 0]", null, "[1 1 0]"], "mean_distance_from_F_to_its_3_nearest_Ga_Å": [2.388, 2.382, 2.391]}, "barrier_eV": [1.027, 1.051, 0.987]}}, "run_times": ["r²SCAN relaxation and search for lower states of the perfect supercell, in the DFT code (256 atoms): 332 s on 32 vCPUs (AMD EPYC).", "r²SCAN relaxation and search for lower states, in the DFT code (257 atoms): 438 s on 32 vCPUs (AMD EPYC).", "r²SCAN relaxations and searches for lower states under strain of the perfect supercell, in the DFT code, 4 runs (256 atoms): 586 to 1,161 s each on 32 vCPUs (AMD EPYC).", "r²SCAN relaxations and searches for lower states under strain, in the DFT code (257 atoms): 2,463 s on 32 vCPUs (AMD EPYC).", "r²SCAN saddle search and search for lower states, in the DFT code (257 atoms): 1,876 s on 32 vCPUs (AMD EPYC).", "r²SCAN saddle searches and searches for lower states under strain, in the DFT code (257 atoms): 3,191 s on 32 vCPUs (AMD EPYC).", "HSE06 relaxation and search for lower states of the perfect supercell, in the DFT code (256 atoms): 126 s on one H200.", "HSE06 relaxation and search for lower states, in the DFT code (257 atoms): 126 s on one H200.", "HSE06 saddle search and search for lower states, in the DFT code (257 atoms): 144 s on one H200.", "PBEsol relaxation and search for lower states of the perfect supercell, in the DFT code (256 atoms): 241 s on 32 vCPUs (AMD EPYC).", "PBEsol relaxation and search for lower states, in the DFT code (257 atoms): 274 s on 32 vCPUs (AMD EPYC).", "PBEsol saddle search and search for lower states, in the DFT code (257 atoms): 345 s on 32 vCPUs (AMD EPYC)."]}